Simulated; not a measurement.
{"formula": "HfZrSi2", "space_group": "Pmn2_1", "property": "orbital make-up of the electronic states", "method": {"name": "r²SCAN, with Löwdin's projections of the states", "program": "our DFT code", "known_error": "In our tests on 61 crystals, our DFT code and VASP agreed within 0.05 eV on a centre and 1 point on a share nine times in ten, but another choice of orbitals often changes a share by 10 to 60% of itself, and typically moves a centre by 0.1 eV, or by 0.3 for an early metal's d and 0.7 for a metal's p."}, "notes": ["Our DFT code projects the states on free atoms' orbitals, made orthogonal by Löwdin's method, and our own script averages over energy, so counts and shares are approximate.", "A shell's centre is the mean energy of the middle 80% of its filled states, over all its element's atoms, and its marks are the means around their 10% and 90% points. Its count includes its share of the bonds, so a formally empty shell has one too.", "Energies are from the Fermi level, and states are counted down to −17 eV. A shell may have gaps between its marks, so its centre is a mean and needn't be a level. Weight in a distant band can pull a mark far out, and the centre too.", "Densities of states are of both spins, and are converged to about 5%, except beside narrow peaks and in dips. Those at the Fermi level are averaged over about 0.1 eV, so beside a steep edge they take in its tail.", "The rest of the states lies in shells that aren't named, such as most elements' outer s, or in no orbital, as between the atoms. Most metals' empty p shells aren't projected on, so their neighbours' counts and shares take in part of that weight.", "These states are calculated without spin–orbit coupling, which would split Hf 5d."], "values": {"filled_shells": {"Hf 5d": {"electrons_per_atom": 3.3, "centre_eV": -2.68, "lower_mark_eV": -7.2, "upper_mark_eV": -0.7}, "Zr 4d": {"electrons_per_atom": 3.3, "centre_eV": -2.45, "lower_mark_eV": -6.5, "upper_mark_eV": -0.6}, "Si 3p": {"electrons_per_atom": 2.9, "centre_eV": -3.95, "lower_mark_eV": -7.7, "upper_mark_eV": -1.8}}, "states_at_the_fermi_level_per_eV_per_atom": 0.21, "mean_states_per_eV_per_atom_in_ranges_from_the_fermi_level": {"−1.5 to 0 eV": 0.42, "−0.3 to 0 eV": 0.23, "0 to 0.3 eV": 0.23, "0 to 1.5 eV": 0.42}, "shares_at_the_fermi_level_percent": {"Zr 4d": 42, "Hf 5d": 36, "Si 3p": 14, "the rest": 8}, "states_at_the_fermi_level_per_eV_per_atom_of_its_element": {"Hf 5d": 0.3, "Zr 4d": 0.34, "Si 3p": 0.059}}, "structure": {"cell": {"a": 3.78, "b": 6.941, "c": 5.272}, "sites": [["Hf", "2a", 0, 0.0742, 0], ["Zr", "2a", 0, 0.5751, 0.2495], ["Si", "2a", 0, 0.2045, 0.5131], ["Si", "2a", 0, 0.7095, 0.7366]], "relaxed_in": "r²SCAN", "starting_structure": "a calculated one from the Open Quantum Materials Database"}, "ground_state": {"method": "r²SCAN", "program": "our DFT code", "energy_above_hull_meV_per_atom": 1, "magnetic_order": "none"}, "notes_on_the_results": {"notes": ["Within 1.5 eV of the Fermi level the density of states, per eV and atom and averaged over about 0.1 eV, is highest (0.59) at the upper end of that range. Within 1.5 eV of the Fermi level it is lowest (0.18) at −0.05 eV."]}, "run_times": {"this_property": ["Our DFT code, r²SCAN single point with density of states (8 atoms, 315 k-points, 2,210-point k-mesh for the density of states): 25 s on 16 vCPUs (AMD EPYC)."]}}